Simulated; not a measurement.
{"formula": "RbLaSi(CN2)4", "space_group": "I-4", "property": "refractive index and optical absorption", "method": {"name": "r²SCAN by independent particles, moved to HSE06's gap, without excitons, local fields, phonons or spin–orbit coupling", "program": "dft", "known_error": "In our tests on 54 crystals with direct gaps over 1.2 eV, it missed the refractive index measured below the gap by 3% on average, while Abbe numbers were about a quarter too high, and absorption near the edge was often only half the measured."}, "notes": ["Local fields, which are strong in a molecule or a molecular ion, would lower the index most along its bonds, and can halve the birefringence. r²SCAN misplaces the f levels of La, so the transitions from or to them are unreliable.", "The remaining notes are on the crystal's structure and ground state.", "The gap in r²SCAN is typically 20 to 30% too narrow, by our tests."], "structure": {"cell": {"a": 8.516, "c": 6.865}, "sites": [["Rb", "2a", 0, 0, 0], ["La", "2c", 0, 0.5, 0.25], ["Si", "2d", 0, 0.5, 0.75], ["C", "8g", 0.1896, 0.2759, 0.632], ["N", "8g", 0.0956, 0.6222, 0.9089], ["N", "8g", 0.1566, 0.7446, 0.3338]], "relaxed_in": "r²SCAN", "starting_structure": "a calculated one from the Materials Project"}, "values": {"refractive_index_at_long_wavelengths": 1.77, "electronic_permittivity": 3.13, "refractive_index_at_589_nm": 1.8, "refractive_index_at_589_nm_by_polarisation": {"across c": 1.88, "along c": 1.63}, "birefringence_at_long_wavelengths": 0.231, "birefringence_at_589_nm": 0.251, "abbe_number": 32, "onset_of_direct_absorption_at_1_per_μm_eV": 5.71, "onset_above_band_gap_eV": 0.08, "onset_of_direct_absorption_at_10_per_μm_eV": 5.76, "direct_absorption_at_589_nm_per_μm": 0, "efficiency_of_an_ideal_solar_cell_0.5_μm_thick_by_direct_absorption_percent": 0.0}, "ground_state": {"method": "r²SCAN", "program": "dft", "energy_above_hull_meV_per_atom": 23, "magnetic_order": "none"}, "notes_on_the_results": {"notes": ["Every transition is moved up by 1.03 eV, which makes the least direct gap 5.69 eV, as in HSE06. The band gap in HSE06 is 5.63 eV, and without phonons nothing is absorbed between the two.", "The transition across r²SCAN's least direct gap, at Γ, is forbidden or nearly so: its Kane energy 2|p|²/m is under 0.01 eV. The first transition at that point whose mean Kane energy is 1 eV or more lies 1.01 eV higher. But absorption is strong just above that gap, so the transition across the least direct gap doesn't describe the edge.", "Some polarisation reaches 1 per μm at 5.71 eV, and at 5.80 eV all of them do, a spread of 0.09 eV. By axis, it is first reached at 5.71 eV across c and 5.80 eV along c.", "Up to 13 eV, the mean ε₂, smoothed, has peaks of 4.1 at 6.3 eV, 3.7 at 7.3 eV, 4.5 at 8.2 eV and 2.2 at 11.9 eV.", "The onsets share the error of HSE06's gap. In our tests on crystals other than halides to which it gave 4 to 6 eV, HSE06 missed 14 measured band gaps by 0.4 eV on average, nearly always too narrow, and 28 edges of absorption by as much, either way."]}, "run_times": {"this_property": ["HSE06 single point with band energies (15 atoms, 3×3×3 k-mesh, bands at 6 k-points): 25 s on 16 vCPUs (AMD EPYC).", "r²SCAN single point with independent-particle optics, 2 runs (15 atoms, 4×4×4 k-mesh): 18 s (1 k-point for the optics, 44 empty bands) and 2.0 min (63 empty bands) on 4 vCPUs (AMD EPYC).", "Together these used 16 vCPU-minutes."]}}